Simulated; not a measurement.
{"formula": "EuNi2Cu3", "space_group": "P6/mmm", "property": "electric field gradients and quadrupole couplings", "method": {"name": "r²SCAN", "program": "our DFT code", "known_error": "In our tests on 74 crystals, none a known magnet or with a U, 83 quadrupole couplings lay typically 10% from the measured ones, but small ones can be far off, and in four salts with nearly degenerate d orbitals Fe's Mössbauer splittings were mostly 1.6 to 3 times too large."}, "notes": ["The gradients are for atoms at rest. Vzz is the tensor's principal value of largest size. A coupling is the size of eQVzz/h, for the isotope's tabulated quadrupole moment Q (Stone, IAEA, INDC(NDS)-0833, 2021).", "Spin–orbit coupling is left out, which can move the gradients at and beside Eu. In our tests it moved some heavy elements' by next to nothing, and Bi's in Bi₂Se₃ by over half.", "The gradient at Ni is less sure than the known error says. In our repeats of gradients over 0.3 × 10²¹ V/m² that passed our other checks, our DFT code's and VASP's sizes differed by over a quarter at 17 of 48 sites of Ni and 12 of 44 of Ir, against 4% of all others.", "We haven't compared a gradient at Eu with measurement, so the known error doesn't cover it.", "The gradients are those of the magnetic state, whose order, uneven filling of the orbitals or slight distortion can give a site a gradient or an asymmetry that the structure's symmetry forbids. Where it makes a site's atoms differ, the largest is given. An NQR line leaves out the hyperfine field of that order, which would split it.", "The remaining notes are on the crystal's structure and ground state.", "r²SCAN puts Eu's filled 4f levels too high, which narrows the gap of a compound of divalent Eu or closes it, and its volume can be 5% too small. It also binds trivalent Eu too weakly, by about 0.6 eV for each Eu atom beyond its usual error, in our test against measurement.", "r²SCAN can choose the wrong magnetic order in a metal."], "caution": "Some of these results are doubtful; see the notes after them.", "structure": {"cell": {"a": 4.996, "c": 3.985}, "sites": [["Eu", "1a", 0, 0, 0], ["Ni", "2c", "1/3", "2/3", 0], ["Cu", "3g", 0.5, 0, 0.5]], "relaxed_in": "r²SCAN", "starting_structure": "a calculated one from the Open Quantum Materials Database"}, "values": {"sites": {"Eu": {"Vzz_1e21_V_per_m2": 5.63, "asymmetry": 0.0, "isotope": "151Eu", "quadrupole_coupling_size_MHz": 123, "highest_NQR_line_MHz": 36.9}, "Ni": {"Vzz_1e21_V_per_m2": -2.89, "asymmetry": 0.0, "isotope": "61Ni", "quadrupole_coupling_size_MHz": 11.3, "highest_NQR_line_MHz": 5.66}, "Cu": {"Vzz_1e21_V_per_m2": 4.78, "asymmetry": 0.69, "Vzz_axis": "at right angles to c", "isotope": "63Cu", "quadrupole_coupling_size_MHz": 25.4, "highest_NQR_line_MHz": 13.7}}}, "ground_state": {"method": "r²SCAN", "program": "our DFT code", "energy_above_hull_meV_per_atom": 26, "magnetic_order": "ferromagnetic"}, "notes_on_the_results": {"notes": ["By Löwdin's projections, Cu's d orbitals hold 9.73 electrons, and dxy + dx²−y² − (dxz + dyz)/2 − dz² is −0.03, with z along the axis of Vzz. These counts move charge from anions to cations, so they compare only between sites with like neighbours, and to about 0.03 electron. A positive imbalance makes Vzz more positive, but uneven p orbitals, which aren't counted, often outweigh it.", "At Eu and Ni, a coarser mesh of k-points may change the gradient by up to a quarter, or by 0.04 × 10²¹ V/m² where it is small.", "The remaining notes are on the crystal's structure and ground state.", "Another structure of this formula, one built by analogy with a form of LaCu₃Al₂, in space group Cmmm, lies 22 meV per atom below the crystal."]}, "run_times": {"this_property": ["Our DFT code, r²SCAN single point with electric field gradients, 2 runs (6 atoms, spin-polarised): 48 s (6,069 k-points) and 57 s (2,704 k-points) on 16 vCPUs.", "Our DFT code, r²SCAN single point (6 atoms, 1,400 k-points, spin-polarised): 2.9 min on 4 vCPUs (Intel Xeon).", "Together these used 40 vCPU-minutes."]}}